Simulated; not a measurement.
{"formula": "AgAl2O(BO3)2", "space_group": "C2", "property": "orbital make-up of the electronic states", "method": {"name": "r²SCAN, with Löwdin's projections of the states", "program": "our DFT code", "known_error": "In our tests on 61 crystals, our DFT code and VASP agreed within 0.05 eV on a centre and 1 point on a share nine times in ten, but another choice of orbitals often changes a share by 10 to 60% of itself, and typically moves a centre by 0.1 eV, or by 0.3 for an early metal's d and 0.7 for a metal's p."}, "notes": ["Our DFT code projects the states on free atoms' orbitals, made orthogonal by Löwdin's method, and our own script averages over energy, so counts and shares are approximate.", "A shell's centre is the mean energy of the middle 80% of its filled states, over all its element's atoms, and its marks are the means around their 10% and 90% points. Its count includes its share of the bonds, so a formally empty shell has one too.", "What a shell has below the lowest energy that is counted, as in the 2s bands of N, O and F, is left out, so its count can be short.", "Energies are from the valence-band top, and states are counted down to −12 eV. A shell may have gaps between its marks, so its centre is a mean and needn't be a level. Weight in a distant band can pull a mark far out, and the centre too.", "The shares of the highest filled and the lowest empty state are means over any states that are degenerate with them. Those within 0.3 eV can differ, since a flatter band nearby can outweigh that state.", "The rest of the states lies in shells that aren't named, such as most elements' outer s, or in no orbital, as between the atoms. Most metals' empty p shells aren't projected on, so their neighbours' counts and shares take in part of that weight.", "The remaining notes are on the crystal's structure and ground state.", "r²SCAN can choose the wrong magnetic order, or give one to a crystal that really has none."], "caution": "The crystal's structure or ground state is in some doubt; see the notes after the results.", "structure": {"cell": {"a": 8.294, "b": 4.771, "c": 8.281, "beta": 110.64}, "sites": [["Ag", "2a", 0, 0, 0], ["Al", "4c", 0.0872, 0.4629, 0.7163], ["B", "4c", 0.2166, 0.4628, 0.1941], ["O", "2b", 0, 0.4533, 0.5], ["O", "4c", 0.0621, 0.3411, 0.1863], ["O", "4c", 0.1502, 0.7986, 0.806], ["O", "4c", 0.2261, 0.7488, 0.1949]], "relaxed_in": "r²SCAN", "starting_structure": "a calculated one from the Open Quantum Materials Database"}, "values": {"filled_shells": {"Ag 4d": {"electrons_per_atom": 9.4, "centre_eV": -2.35, "lower_mark_eV": -4.5, "upper_mark_eV": -0.7}, "Al 3p": {"electrons_per_atom": 0.7, "centre_eV": -3.57, "lower_mark_eV": -6.4, "upper_mark_eV": -0.6}, "B 2p": {"electrons_per_atom": 1.0, "centre_eV": -4.83, "lower_mark_eV": -6.2, "upper_mark_eV": -2.3}, "O 2p": {"electrons_per_atom": 5.1, "centre_eV": -2.97, "lower_mark_eV": -6.4, "upper_mark_eV": -0.4}}, "shares_within_0.3_eV_of_the_valence_band_top_percent": {"O 2p": 84, "Ag 4d": 11, "Al 3p": 2, "the rest": 2}, "shares_within_0.3_eV_of_the_conduction_band_bottom_percent": {"Ag 4d": 48, "O 2p": 47, "B 2p": 1, "Al 3p": 1, "the rest": 4}, "shares_of_the_highest_filled_state_percent": {"O 2p": 82, "Ag 4d": 16, "Al 3p": 1, "the rest": 1}, "shares_of_the_lowest_empty_state_percent": {"Ag 4d": 50, "O 2p": 44, "Al 3p": 1, "B 2p": 1, "the rest": 4}, "other_spins_edge_below_the_valence_band_top_eV": 0.01, "other_spins_edge_above_the_conduction_band_bottom_eV": 4.08, "top_and_bottom_have_opposite_spins": true}, "ground_state": {"method": "r²SCAN", "program": "our DFT code", "energy_above_hull_meV_per_atom": 108, "magnetic_order": "ferromagnetic", "kind_of_order_is_decided_in_this_method": false}, "notes_on_the_results": {"notes": ["The remaining notes are on the crystal's structure and ground state.", "The crystal's relaxation began in space group R32 with 12 atoms in the primitive cell, and didn't keep that symmetry.", "The magnetic order is undecided, since the lowest states are too close to rank with confidence.", "Without a U, the gap in r²SCAN of a compound with moments on an open d shell can be several times too narrow."]}, "run_times": {"this_property": ["Our DFT code, r²SCAN single point with density of states (12 atoms, 7×7×7 k-mesh, 14×14×14 k-mesh for the density of states, spin-polarised): 2.0 min on 16 vCPUs (AMD EPYC)."]}}